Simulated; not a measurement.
{"formula": "MgV2O6", "space_group": "Pbcn", "property": "point defect", "of": {"defect": "O vacancy", "site": ["O", "8d", 0.0837, 0.1219, 0.6022]}, "method": {"name": "r²SCAN supercell at one k-point, searched from several starting structures in PBEsol, corrected for its size, and set against HSE06's band edges", "program": "VASP 6.6.1, with our DFT code for the band edges and the permittivity, and pydefect 0.10.1 for the correction", "known_error": "Seven anion vacancies' levels were 0.6 eV from measured ones on average; formation energies were 0.5 eV off for Schottky and Frenkel pairs, nearly all in halides, and a like calculation of neutral oxygen vacancies was 0.8 eV off."}, "notes": ["In such a compound of V, HSE06's gap may be too wide as well as too narrow, and the levels' depths err with it. The edges' error also passes into the formation energies of charged states, and of those with a shallow or localised carrier.", "The remaining notes are on the crystal's structure and ground state.", "A real form can lie above another if it is made at high pressure or temperature. DFT can also misrank two forms, as r²SCAN puts rutile above anatase, and hcp Co above bcc.", "In our tests on thirteen oxides of pentavalent V, the gap in r²SCAN was from 13% narrower than the measured one to 30% wider, and more often wider."], "caution": "Some of these results are doubtful; see the notes after them.", "values": {"host_band_gap_eV": 3.56, "stable_charges": [2, 1, 0], "further_charges_may_be_stable": true, "transition_levels": [{"charges": "+2/+1", "above_valence_band_eV": 2.57, "below_conduction_band_eV": 0.99, "kind": "electron localised at the defect"}, {"charges": "+1/0", "above_valence_band_eV": null, "below_conduction_band_eV": null}], "formation_energy_with_fermi_level_at_valence_band_top_eV": {"+2": -3.05, "+1": -0.48, "0": null}, "formation_energy_with_fermi_level_in_mid_gap_eV": 0.51, "growth_for_these_energies": {"favours_the_defect": "most", "chemical_potentials_from_elements_at_0_K_eV": {"O": -1.38}, "in_equilibrium_with": ["the phases into which the crystal would decompose, in its place", "solid Mg₂V₂O₇ from the Materials Project", "solid V₆O₁₃ from the Materials Project"]}, "opposite_growth": {"chemical_potentials_from_elements_at_0_K_eV": {"O": -1.1}, "in_equilibrium_with": ["the phases into which the crystal would decompose, in its place", "O₂ gas at 1000 K and 1 bar"], "adds_to_formation_energy_eV": 0.28}, "unpaired_electrons": {"+2": 0, "+1": 1}, "capture_of_a_carrier": {"charge_before": 1, "captures": "hole", "zero_phonon_line_eV": 2.57, "relaxation_energy_eV": 0.79, "mean_phonon_energy_meV": 74, "huang_rhys_factor": 10.6, "classical_barrier_to_nonradiative_capture_eV": 1.01, "emission_peak_if_radiative_eV": 1.78, "emission_width_at_300_K_eV": 0.6}}, "structure": {"cell": {"a": 13.548, "b": 5.57, "c": 4.8}, "sites": [["Mg", "4c", 0, 0.1825, 0.25], ["V", "8d", 0.1624, 0.3154, 0.7452], ["O", "8d", 0.0837, 0.1219, 0.6022], ["O", "8d", 0.0986, 0.401, 0.0476], ["O", "8d", 0.2464, 0.3617, 0.4021]], "relaxed_in": "r²SCAN", "starting_structure": "a calculated one from the Materials Project"}, "ground_state": {"method": "r²SCAN", "program": "our DFT code", "energy_above_hull_meV_per_atom": 21, "magnetic_order": "none"}, "notes_on_the_results": {"notes": ["Charges from +2 to 0 were calculated, in a supercell of 144 atoms whose images lie 11.1 Å apart. There, at one mean-value k-point, away from Γ, VASP relaxed six defect structures with PBEsol, and then, with r²SCAN, the best at each charge that the defect held. A relaxation stops, often at its first step in the second functional, once it is predicted to gain under 4 meV more in the first or 8 meV in the second, and that gain is counted. One that runs out of steps may have up to 50 meV left. The size correction (after Kumagai and Oba) uses a static permittivity of 17 to 29 by axis. Of three sites it is on the one that is lowest at a charge of +2, by 0.18 and 0.32 eV in PBEsol. Its other charges were started only there, and on another site its levels may differ.", "Aligned by the mean electrostatic potential, HSE06's valence-band top lies 0.63 eV below r²SCAN's, and its conduction-band bottom 0.49 eV above r²SCAN's, whose gap is 2.45 eV with the supercell's settings. Unless it is said below, a deep level stays put while those edges move, so its depth changes by that edge's shift.", "At the level (+2/+1) the electron is localised on a single V (one with 5 O neighbours). Its energy is taken from the orbital that it fills, in the distorted cell with that orbital empty, since r²SCAN would spread it out, and moves with the conduction-band bottom from r²SCAN to HSE06. The level (+1/0) isn't given: a further electron may well be held like the one before it, but this method can't show how deeply. It isn't known whether the defect can turn negative.", "At a charge of +2, its nearest V (at first 1.66 Å away) moves about 0.55 Å outwards. At a charge of +1 the defect has the localised electron. 74% of its orbital is on one V. The V's 5 bonds to O, of 1.72 to 1.94 Å, lengthen by between 0.00 and 0.11 Å.", "These energies put the crystal 8 meV per atom above its competing phases of other formulas, which is within the functional's error, so it is taken as level with them, which narrows the chemical potentials' range or fixes them.", "At a charge of +1 the defect can capture a hole from the valence-band top, which frees 2.57 eV. The atoms then move, by 1.7 amu^½ Å in mass-weighted distance, and give 0.79 eV to phonons, so the emission peaks at 1.78 eV. Of that relaxation, 0.23 eV is the correction for the cell's size, mostly for the ions' polarisation beyond it. The motion and its forces are only those within the cell. By the forces that set off that motion, the phonons' mean energy is 74 meV, and so the Huang–Rhys factor is 11. That makes the band 0.57 eV wide at half its height in the cold, and 0.60 eV at 300 K. The two states' parabolas cross 1.0 eV up, which is the classical barrier to capture without light. Any error in HSE06's gap passes into these energies. Stiff modes rule the phonons' mean energy, so the Huang–Rhys factor is a lower bound. The hole is taken from its band's edge, though by this method it first traps itself in this crystal, by 0.38 eV, which would lower the zero-phonon line by as much. In our tests in GaN, this method's emission peaks were 0.15 to 0.9 eV too low.", "By this method an electron also traps itself in the perfect crystal, by 0.48 eV, so no more than the rest of its depth binds it to the defect.", "These numbers aren't settled, and are only for information. With the Fermi level at the valence-band top, the formation energy came out at 2.97 eV or less at a charge of 0. A bound isn't a run's energy, but that of the next charge with a weakly bound carrier added.", "O₂ is taken as no richer than at 1000 K and 1 bar, and all else is at 0 K. With the Fermi level less than 1.52 eV above the valence-band top its energy is below zero, so it would form until it had pushed the Fermi level back.", "The remaining notes are on the crystal's structure and ground state.", "The crystal lies 21 meV per atom above another structure of this formula, one built by analogy with a form of NiV₂O₆, in space group C2/c.", "Another structure of this formula, a measured one (COD 1522587) in space group C2/m, lies 8 meV per atom below the crystal."]}, "run_times": {"this_property": ["Our DFT code, r²SCAN single point (36 atoms, 24 k-points): 20 s on 4 vCPUs (AMD EPYC).", "Our DFT code, HSE06 single point with band energies (36 atoms, 24 k-points, bands at 2 k-points): 2.7 min on 16 vCPUs (AMD EPYC).", "Our DFT code, r²SCAN single point with band energies (36 atoms, 64 k-points, bands at 4 k-points): 12 s on 16 vCPUs (AMD EPYC).", "Our DFT code, r²SCAN DFPT Γ-point phonons, permittivity and Born charges with their ground state (36 atoms, 40 k-points, further k-points of its own for the field's response): 2.1 min on 16 vCPUs (AMD EPYC).", "pydefect, finite-size charge corrections, 9 runs: 3 to 8 s each on 4 vCPUs (AMD EPYC), summing to 34 s.", "Its runs, timed or not, include those on the perfect crystal, and any on an element, but not those behind its hull of competing phases."]}}